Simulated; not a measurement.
{"title": "On bare β-Ga₂O₃(010), one Ga atom takes 3 Cl and then 1 N₂H₄", "sort": "ligand addition", "process": "A model of a step in thermal atomic layer etching. Materials and reagents are varied systematically, so this pair needn't be a known or workable etch.", "surface": "bare β-Ga₂O₃(010). The reacting atom is one of the top Ga atoms, chosen for its low coordination. It starts with 3 O as neighbours.", "notation": "Each energy is that of its equation's right side less the left, so it's negative where energy is released. What isn't in square brackets is a gas.", "series": [{"series": "On oxides, a metal atom takes 3 Cl and then 1 N₂H₄", "what_changes": "the surface", "here": "bare β-Ga₂O₃(010)"}, {"series": "On bare β-Ga₂O₃(010), one Ga atom takes 3 Cl and then 1 of a neutral base", "what_changes": "the ligand", "here": "N₂H₄"}, {"series": "On bare β-Ga₂O₃(010), one Ga atom takes 3 Cl and then one N₂H₄ after another", "what_changes": "their number", "here": 1}], "method": {"slab": "The slab was cut from the bulk crystal, with 6 planes, of which the lowest 2 are held. Its back is bare and relaxed. For this record DFT relaxed all but the 40 held atoms of the slab's 120 (Ga₄₈O₇₂), in a periodic cell of 11.59 by 12.21 Å at 104° (1.37 nm²) that is 27.5 Å high.", "dft": "Plane-wave PAW DFT in our DFT code, with a cutoff of 570 eV (around which the plane waves fade out), the Γ point alone, Gaussian smearing of 0.02 eV and a dipole correction. Each gas is one molecule in a box, at the same cutoff. Structures were converged on r²SCAN+rVV10's own forces, to 0.03 eV/Å unless a doubt says otherwise, by our optimiser, in which a learned potential only chooses the next point. Each energy is then a single point with a search for lower electronic states, magnetic ones included. The values in HSE06-D3(BJ), rev-vdW-DF2, RPBE and ωB97M-V are such single points on r²SCAN+rVV10's structures, and not those methods' own minima or saddles. RPBE has no dispersion term, so can put a state that dispersion binds, as it does a large adsorbed molecule, far too high.", "search": "Each changed surface was searched with the potential PET-MAD-S 1.6, learned from r²SCAN without spin, with D3(BJ) added, in 576 to 768 relaxations from random starts, short hot dynamics, ligands placed anew, hops of anions and hops of protons. Only forms in which every ligand is whole and bonded to the reacting atom, and no other metal atom has moved by over 1.6 Å, were counted. Those counts include a deeper search, from new starts and with more moves of anions, for the surface with 3 Cl on its Ga atom and 3 H on its O atoms, the surface with 3 Cl and 1 N₂H₄ on its Ga atom and 3 H on its O atoms and the surface without its Ga atom and with 3 H in its place. Some of its starts had the Cl and OH where other ligands' searches had put them. The vacancy was also searched without the limit on moves, which gained 0.1 eV at most. Molecules' shapes and spins were searched with the learned potential OrbMol-v2. DFT relaxed the lowest one or few of each, and its own lowest is given. A lower form may exist.", "crystal": "The bulk crystal is Ga₂O₃ in the space group C2/m, relaxed in r²SCAN+rVV10, with a 7×7×4 mesh of k-points."}, "known_errors": ["This sort of step hasn't been checked against measurements on surfaces.", "A search with twice the effort and another seed led DFT to a form of one of the changed surfaces over 0.1 eV lower in 11 of 46 repeated cases (by up to 1.33 eV). Those repeats were made without any deeper search. On halides, slabs with 1.5 to 2.1 times the atoms changed 12 cases' energies by 0.076 eV on average (2.1% of their mean size), and by at most 0.22. VASP, on the same structures and where it found the same total moments, changed 26 cases' energies by 0.035 eV on average (1.3% of their mean size), and by at most 0.18. A finer k-mesh changed 24 cases' energies by 0.007 eV on average (0.2% of their mean size), and by at most 0.08.", "With two or more ligands on the atom, one search alone can miss a far lower form. ", "Molecules and crystals passed our check of the changes between like cases, against measured or tabulated enthalpies, which include the vibrations that these energies lack. r²SCAN+rVV10's mean errors, with their shares of the enthalpies' mean size, were 0.17 eV (5%) for 19 sublimations of halides, 0.10 eV (9%) for 13 gaseous dimers and adducts, 0.31 eV (33%) for 9 gas reactions that each exchange two to four F for Cl (half of it from InF₃ alone) and 0.33 eV (35%) for 4 reactions that form gaseous acetylacetonates. In the first two groups its values mostly lie above the enthalpies. On r²SCAN+rVV10's structures the four shares were 4, 8, 50 and 52% in HSE06-D3(BJ); 11, 10, 39 and 46% in rev-vdW-DF2; 43, 42, 41 and 53% in RPBE; 4, 5, 35 and 24% in ωB97M-V.", "Energies are electronic ones, extrapolated to no smearing, with no zero-point, thermal or entropy terms and no spin–orbit coupling. They hold for this slab and coverage, and the slab's size wasn't varied for this case.", "These are differences between minima. No barrier was calculated, nor any decomposition of the ligands, and each gas is the one written molecule, though some would condense or form larger ones."], "values": [{"quantity": "energy to take up the last ligand", "definition": "[the surface with 3 Cl on its Ga atom and 3 H on its O atoms] + N₂H₄ → [the surface with 3 Cl and 1 N₂H₄ on its Ga atom and 3 H on its O atoms]", "eV": {"r²SCAN+rVV10": -1.68, "HSE06-D3(BJ)": -1.57, "rev-vdW-DF2": -1.52, "RPBE": -0.73, "ωB97M-V": -1.57}, "agreement": "The 4 methods with dispersion agree on the sign, and span 0.16 eV, or 10% of r²SCAN+rVV10's value. RPBE, without dispersion, has the same sign as r²SCAN+rVV10."}, {"quantity": "energy for the atom to leave with its ligands", "definition": "[the surface with 3 Cl and 1 N₂H₄ on its Ga atom and 3 H on its O atoms] → [the surface without its Ga atom and with 3 H in its place] + GaCl₃(N₂H₄)", "eV": {"r²SCAN+rVV10": 3.92, "HSE06-D3(BJ)": 3.9, "rev-vdW-DF2": 3.3, "RPBE": 1.4, "ωB97M-V": 3.79}, "agreement": "The 4 methods with dispersion agree on the sign, and span 0.62 eV, or 16% of r²SCAN+rVV10's value. RPBE, without dispersion, has the same sign as r²SCAN+rVV10."}, {"quantity": "energy of the whole removal from this site", "definition": "[the starting surface] + 3 HCl + N₂H₄ → [the surface without its Ga atom and with 3 H in its place] + GaCl₃(N₂H₄)", "eV": {"r²SCAN+rVV10": -5.5, "HSE06-D3(BJ)": -5.46, "rev-vdW-DF2": -5.1, "RPBE": -4.99, "ωB97M-V": -5.37}, "agreement": "The 4 methods with dispersion agree on the sign, and span 0.40 eV, or 7% of r²SCAN+rVV10's value. RPBE, without dispersion, has the same sign as r²SCAN+rVV10."}, {"quantity": "energy of the whole removal from the bulk crystal", "definition": "[one Ga atom's share of the bulk crystal] + 3 HCl + N₂H₄ → GaCl₃(N₂H₄) + 1.5 H₂O", "eV": {"r²SCAN+rVV10": -1.52, "HSE06-D3(BJ)": -1.58, "rev-vdW-DF2": -1.57, "RPBE": -2.07, "ωB97M-V": -1.43}, "agreement": "The 4 methods with dispersion agree on the sign, and span 0.15 eV, or 10% of r²SCAN+rVV10's value. RPBE, without dispersion, has the same sign as r²SCAN+rVV10."}], "notes": ["In the search for the surface with 3 Cl on its Ga atom and 3 H on its O atoms, the learned potential met a form 0.38 eV below its own lowest, in which a ligand was no longer bonded to the reacting atom, and which DFT didn't calculate. That form was passed over, so the state may be metastable.", "With 3 Cl, 1 of the surface's own O has changed site. That state's energy includes this, on which the methods can differ much.", "With 3 Cl, the Ga atom has moved 3.7 Å from its site, and is already partly removed.", "In the search for the surface with 3 Cl and 1 N₂H₄ on its Ga atom and 3 H on its O atoms, the learned potential met a form 0.54 eV below its own lowest, in which a ligand was no longer bonded to the reacting atom, and which DFT didn't calculate. That form was passed over, so the state may be metastable.", "With 3 Cl and 1 N₂H₄, 1 of the surface's own O has changed site. That state's energy includes this, on which the methods can differ much.", "With 3 Cl and 1 N₂H₄, the Ga atom has moved 4.1 Å from its site, and is already partly removed.", "Around the vacancy, 1 of the surface's own O has changed site. That state's energy includes this, on which the methods can differ much."], "states": {"about": "All of these are r²SCAN+rVV10's, unless a key names another method. An atom's number is its place in the cell, and a bonded neighbour is any atom within about 1.3 times the sum of the covalent radii. A slab's gap and edges are those of the whole thin slab at its k-points, surface states and underside included, so they aren't the material's own. Where a molecule has no bound empty level, its LUMO is a state of its box. The dipole is the whole cell's, and is positive where its positive end is on top. Numbers differ from state to state. Positions are those of the reacting atom, its ligands and their bonded neighbours, or of the atoms around a vacancy, with the vacuum along +z.", "each": [{"state": "the starting surface", "formula": "Ga₄₈O₇₂", "bonded_neighbours_Å": {"Ga104": "O111 1.73, O116 1.79, O98 1.83"}, "bonds_that_tie_it_to_the_surface_Å": {"Ga104": [1.73, 1.79, 1.83]}, "bader_charges_e": {"Ga104": 1.85}, "gap_eV": {"r²SCAN+rVV10": 1.92, "HSE06-D3(BJ)": 3.11}, "band_edges_from_the_vacuum_eV": {"r²SCAN+rVV10": {"highest_filled": -6.41, "lowest_empty": -4.48}, "HSE06-D3(BJ)": {"highest_filled": -7.19, "lowest_empty": -4.08}}, "dipole_e_Å": 0.0, "positions_Å": "O98 4.44 11.78 12.22; Ga104 4.29 10.41 13.43; O111 2.68 9.92 13.80; O116 5.84 9.57 13.76"}, {"state": "the surface with 3 Cl on its Ga atom and 3 H on its O atoms", "formula": "Ga₄₈H₃O₇₂Cl₃", "other_starts_relaxed_by_dft_lie_higher_by_eV": [0.0, 0.07, 1.61, 1.69, 1.82, 1.85], "bonded_neighbours_Å": {"Ga104": "O112 1.86, O116 1.97, Cl126 2.23, Cl125 2.30, Cl123 2.35", "H121": "O111 0.97", "H122": "O98 0.97", "H124": "O118 1.02"}, "bonds_that_tie_it_to_the_surface_Å": {"Ga104": [1.86, 1.97]}, "ligands'_bonds_to_metal_atoms_Å": ["Cl: Cl123–Ga103 2.58, Cl123–Ga104 2.35", "Cl: Cl125–Ga102 2.33, Cl125–Ga104 2.30", "Cl: Cl126–Ga104 2.23, Cl126–Ga108 2.65"], "rise_from_its_starting_place_Å": 1.65, "bader_charges_e": {"Ga104": 1.8, "Cl123": -0.63, "Cl125": -0.58, "Cl126": -0.59, "sum over the ligands": -1.79}, "gap_eV": {"r²SCAN+rVV10": 2.03, "HSE06-D3(BJ)": 3.22}, "dipole_e_Å": -0.04}, {"state": "the surface with 3 Cl and 1 N₂H₄ on its Ga atom and 3 H on its O atoms", "formula": "Ga₄₈N₂H₇O₇₂Cl₃", "other_starts_relaxed_by_dft_lie_higher_by_eV": [0.06, 0.09, 1.38, 1.42, 1.42], "bonded_neighbours_Å": {"Ga104": "O112 1.90, O116 1.96, Cl123 2.21, Cl125 2.43, Cl124 2.55, N126 2.25", "H121": "O111 0.97", "H122": "O98 0.99", "H132": "O118 1.05"}, "bonds_that_tie_it_to_the_surface_Å": {"Ga104": [1.9, 1.96]}, "ligands'_bonds_to_metal_atoms_Å": ["Cl: Cl123–Ga104 2.21", "Cl: Cl124–Ga102 2.21, Cl124–Ga104 2.55", "Cl: Cl125–Ga103 2.58, Cl125–Ga104 2.43", "N₂H₄: N126–Ga104 2.25, N127–Ga107 2.14"], "rise_from_its_starting_place_Å": 1.88, "bader_charges_e": {"Ga104": 1.84, "Cl123": -0.63, "Cl124": -0.6, "Cl125": -0.66, "N126": -0.81, "sum over the ligands": -1.72}, "gap_eV": {"r²SCAN+rVV10": 2.03, "HSE06-D3(BJ)": 3.22}, "band_edges_from_the_vacuum_eV": {"r²SCAN+rVV10": {"highest_filled": -6.27, "lowest_empty": -4.24}, "HSE06-D3(BJ)": {"highest_filled": -7.09, "lowest_empty": -3.87}}, "dipole_e_Å": 0.11, "positions_Å": "O98 4.42 11.83 12.24; Ga102 7.14 13.04 13.81; Ga103 10.49 10.89 13.95; Ga104 7.82 9.62 15.31; Ga107 11.44 7.77 13.49; O111 11.84 11.95 14.87; O112 8.82 10.07 13.76; O116 6.40 9.41 13.98; O118 5.63 6.00 13.78; H121 11.42 12.52 15.52; H122 5.37 11.73 12.49; Cl123 6.67 8.79 17.01; Cl124 6.74 11.90 15.66; Cl125 9.75 10.62 16.42; N126 9.02 7.73 15.52; N127 10.46 7.79 15.39; H128 8.78 7.52 16.49; H129 8.72 6.92 14.94; H130 10.76 8.60 15.94; H131 10.87 6.94 15.79; H132 4.60 5.93 13.95"}, {"state": "N₂H₄", "formula": "N₂H₄", "other_starts_relaxed_by_dft_lie_higher_by_eV": [0.12], "bader_charges_e": {"N1": -0.69}}, {"state": "the surface without its Ga atom and with 3 H in its place", "formula": "Ga₄₇H₃O₇₂", "other_starts_relaxed_by_dft_lie_higher_by_eV": [0.09, 0.23], "bonded_neighbours_Å": {"H120": "O98 0.98", "H121": "O110 0.97", "H122": "O115 0.97", "O98": "H120 0.98, Ga64 1.88, Ga88 1.96", "O115": "H122 0.97, Ga107 1.87, Ga86 2.17", "Ga85": "O99 1.89, O71 1.91, O93 1.95, O75 1.95, O114 1.97", "Ga88": "O109 1.82, O70 1.94, O98 1.96, O96 1.98, O113 2.21", "Ga86": "O111 1.84, O72 1.92, O94 2.00, O100 2.02, O115 2.17", "Ga101": "O109 1.77, O112 1.84, O99 1.89, O110 1.98", "O110": "H121 0.97, Ga103 1.92, Ga101 1.98", "Ga103": "O111 1.78, O97 1.87, O114 1.88, O110 1.92"}, "gap_eV": {"r²SCAN+rVV10": 1.98, "HSE06-D3(BJ)": 3.16}, "dipole_e_Å": 0.21, "positions_Å": "Ga85 4.27 -1.89 12.07; Ga86 -1.05 -1.86 12.46; Ga88 6.83 1.89 12.49; O98 7.34 0.01 12.24; Ga101 4.10 1.10 13.76; Ga103 1.73 -1.05 13.75; O110 2.80 0.09 14.86; O115 -2.55 -2.35 13.94; H120 8.28 -0.10 12.50; H121 2.26 0.84 15.15; H122 -1.97 -2.25 14.71"}, {"state": "GaCl₃(N₂H₄)", "formula": "GaN₂H₄Cl₃", "bonded_neighbours_Å": {"Ga1": "N5 2.04, Cl3 2.14, Cl2 2.15, Cl4 2.15"}, "bader_charges_e": {"Ga1": 1.66, "Cl2": -0.61, "Cl3": -0.6, "Cl4": -0.61, "N5": -0.79}, "homo_lumo_gap_eV": {"r²SCAN+rVV10": 5.9, "HSE06-D3(BJ)": 6.74}, "positions_Å": "Ga1 7.27 8.43 8.93; Cl2 6.73 6.34 8.91; Cl3 7.71 9.32 10.82; Cl4 6.26 9.65 7.47; N5 9.09 8.29 8.03; N6 9.07 7.70 6.69; H7 9.53 9.20 7.94; H8 9.74 7.73 8.58; H9 8.60 6.81 6.82; H10 8.39 8.27 6.18"}, {"state": "HCl", "formula": "HCl", "bonded_neighbours_Å": {"H1": "Cl2 1.28"}, "bader_charges_e": {"H1": 0.29, "Cl2": -0.29}}, {"state": "H₂O", "formula": "H₂O", "bonded_neighbours_Å": {"H1": "O2 0.96"}, "bader_charges_e": {"H1": 0.57, "O2": -1.14}}]}, "run_times": ["r²SCAN+rVV10 relaxation in our DFT code, with the learned potential PET-MAD choosing the steps, 21 runs (120 to 132 atoms): 52 to 291 s each on 16 vCPUs (AMD EPYC, Intel Xeon).", "r²SCAN+rVV10 single point in our DFT code, with a search for lower electronic states, 21 runs (120 to 132 atoms): 66 to 282 s each on 16 vCPUs (AMD EPYC, AMD EPYC 9755, Intel Xeon, Intel Xeon 6975P-C).", "search for low forms with the learned potential PET-MAD and D3(BJ), 23 runs (122 to 150 atoms): 727 to 3,601 s each on 16 vCPUs (AMD EPYC, Intel Xeon).", "search for low forms with the learned potential PET-MAD and D3(BJ) (120 atoms): 2,287 s on 32 vCPUs (AMD EPYC).", "rev-vdW-DF2 single point in our DFT code, with a search for lower electronic states, 5 runs (120 to 132 atoms): 42 to 74 s each on 16 vCPUs (AMD EPYC, Intel Xeon).", "RPBE single point in our DFT code, with a search for lower electronic states, 5 runs (120 to 132 atoms): 30 to 55 s each on 16 vCPUs (AMD EPYC, Intel Xeon, Intel Xeon 6975P-C).", "HSE06-D3(BJ) single point in our DFT code, with a search for lower electronic states, 2 runs (120 to 122 atoms): 12 to 14 s each on one H200.", "ωB97M-V single point in our DFT code, with a search for lower electronic states, 2 runs (120 to 122 atoms): 27 to 41 s each on one H200.", "HSE06-D3(BJ) single point in our DFT code, with a search for lower electronic states (126 atoms): 613 s on 16 vCPUs (Intel Xeon).", "ωB97M-V single point in our DFT code, with a search for lower electronic states (126 atoms): 1,811 s on 16 vCPUs (Intel Xeon).", "HSE06-D3(BJ) single point in our DFT code, with a search for lower electronic states, 2 runs (122 to 132 atoms): 17 to 21 s each on one H100.", "ωB97M-V single point in our DFT code, with a search for lower electronic states, 2 runs (122 to 132 atoms): 35 to 37 s each on one H100.", "search for a molecule's low forms with the learned potential OrbMol-v2, 4 runs (2 to 10 atoms): 8 to 27 s each on 8 vCPUs (AMD EPYC).", "r²SCAN+rVV10 relaxation of a molecule in our DFT code, with the learned potential OrbMol-v2 choosing the steps, 5 runs (2 to 10 atoms): 13 to 103 s each on 16 vCPUs (AMD EPYC, Intel Xeon).", "r²SCAN+rVV10 single point of a molecule in our DFT code, with a search for lower electronic states, 5 runs (2 to 10 atoms): 27 to 60 s each on 8 vCPUs (AMD EPYC, AMD EPYC 9755).", "rev-vdW-DF2 single point of a molecule in our DFT code, with a search for lower electronic states, 4 runs (2 to 10 atoms): 18 to 48 s each on 8 vCPUs (AMD EPYC, AMD EPYC 9755).", "RPBE single point of a molecule in our DFT code, with a search for lower electronic states, 4 runs (2 to 10 atoms): 9 to 70 s each on 8 vCPUs (AMD EPYC, Intel Xeon).", "HSE06-D3(BJ) single point of a molecule in our DFT code, with a search for lower electronic states, 3 runs (2 to 6 atoms): 17 to 21 s each on 8 vCPUs (AMD EPYC).", "ωB97M-V single point of a molecule in our DFT code, with a search for lower electronic states, 3 runs (2 to 6 atoms): 60 to 74 s each on 8 vCPUs (AMD EPYC).", "HSE06-D3(BJ) single point of a molecule in our DFT code, with a search for lower electronic states (10 atoms): 10 s on one H100.", "ωB97M-V single point of a molecule in our DFT code, with a search for lower electronic states (10 atoms): 17 s on one H100.", "r²SCAN+rVV10 single point of the bulk crystal in our DFT code, with a search for lower electronic states (10 atoms): 12 s on 16 vCPUs (AMD EPYC).", "rev-vdW-DF2 single point of the bulk crystal in our DFT code, with a search for lower electronic states (10 atoms): 10 s on 16 vCPUs (AMD EPYC).", "RPBE single point of the bulk crystal in our DFT code, with a search for lower electronic states (10 atoms): 10 s on 16 vCPUs (AMD EPYC).", "HSE06-D3(BJ) single point of the bulk crystal in our DFT code, with a search for lower electronic states (10 atoms): 19 s on one H100.", "ωB97M-V single point of the bulk crystal in our DFT code, with a search for lower electronic states (10 atoms): 25 s on one H100."]}